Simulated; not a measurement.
{"formula": "NiZrSnS3", "space_group": "Cmcm", "property": "Bader charges", "method": {"name": "r²SCAN+rVV10, with Bader's analysis of the density", "program": "our DFT code", "known_error": "In our tests on over 100 crystals, our DFT code's and VASP's mean charges of an element differed by 0.01 e in the median, and by about 0.3 e at most, in perchlorates, where our DFT code's match a calculation with all the electrons."}, "notes": ["A Bader charge is not an oxidation state: in a salt it's usually smaller, and in an alloy it also counts how the atoms share the space.", "Our own script averages the atoms' charges, and gives any maximum of the density on a bond between two like atoms of a non-metal or metalloid to those atoms.", "Electrons between the atoms, as in an electride, count as an atom's unless the density has a maximum there.", "The values leave out spin–orbit coupling."], "caution": "The crystal's structure or ground state is in some doubt; see the notes after the results.", "structure": {"cell": {"a": 3.625, "b": 13.242, "c": 9.728}, "sites": [["Ni", "4c", 0, 0.4406, 0.25], ["Zr", "4a", 0, 0, 0], ["Sn", "4c", 0, 0.7859, 0.25], ["S", "4c", 0, 0.0559, 0.25], ["S", "8f", 0, 0.3641, 0.0425]], "relaxed_in": "r²SCAN+rVV10", "starting_structure": "a calculated one from the Alexandria database"}, "values": {"mean_charges_e": {"Ni": 0.19, "Zr": 2.06, "Sn": 0.95, "S": -1.07}, "mean_basin_volumes_Å3": {"Ni": 11.6, "Zr": 12.3, "Sn": 22.8, "S": 23.3}}, "ground_state": {"method": "r²SCAN+rVV10", "program": "our DFT code", "energy_above_hull_meV_per_atom": 75, "magnetic_order": "none"}, "notes_on_the_results": {"notes": ["The remaining notes are on the crystal's structure and ground state.", "The ground state's bands, in r²SCAN+rVV10, touch or overlap only slightly, and that functional can close a real gap."]}, "run_times": {"this_property": ["Our DFT code, r²SCAN+rVV10 single point with Bader charges (12 atoms, 432 k-points): 17 s on 16 vCPUs (AMD EPYC)."]}}